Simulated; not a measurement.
{"formula": "KH", "space_group": "Fm-3m", "property": "relaxed structure and ground state", "method": {"name": "r²SCAN+rVV10", "program": "dft", "in_general": "The crystal is relaxed with density functional theory in a plane-wave PAW code, using r²SCAN+rVV10, with spin. That is r²SCAN, a meta-GGA functional, with the nonlocal rVV10 term for dispersion forces. DFT starts from a learned potential's guess (PET-MAD or PET-OMat) where that lies near the starting structure, and from the starting structure too where the guess goes far. A few collinear magnetic orders are tried wherever a moment survives, and the relaxation keeps the starting symmetry unless such an order lowers it. All this is at 0 K, for perfectly ordered crystals, without zero-point energy, spin–orbit coupling or a Hubbard U."}, "values": {"volume_Å3_per_atom": 22.17, "density_g_per_cm3": 1.5, "formation_energy_eV_per_atom": -0.309, "cohesive_energy_eV_per_atom": 1.94, "band_gap_eV": 3.82, "least_direct_gap_eV": 3.82, "magnetic_order": "none"}, "structure": {"cell": {"a": 5.619}, "sites": [["K", "4a", 0, 0, 0], ["H", "4b", 0.5, 0.5, 0.5]], "relaxed_in": "r²SCAN+rVV10", "starting_structure": "a measured one from the Crystallography Open Database", "before_relaxation": {"space_group": "Fm-3m", "cell": {"a": 5.7}, "sites": [["K", "4a", 0, 0, 0], ["H", "4b", 0.5, 0.5, 0.5]]}}, "measured": ["Measured at an unlisted temperature: a = 5.700 Å (Wyckoff, Crystal Structures, volume 1, 1963; COD 9008653). The relaxed volume is 4.2% smaller."], "notes_on_the_results": {"notes": ["Relaxed KH: space group Fm-3m, 2 atoms in the primitive cell, 22.17 Å³ per atom, 1.50 g/cm³", "Neighbours: K has 6 H at 2.81 Å [KH₆ octahedron]. H has 6 K at 2.81 Å. The shortest K–K distance is 3.97 Å.", "Formation energy: −0.309 eV per atom, from bcc K (space group Im-3m) and H₂ molecules.", "Cohesive energy: 1.94 eV per atom, from free atoms. The elements' own are K 0.92, H 2.34.", "Magnetism: no moments survive from a start with parallel spins.", "Band gap (r²SCAN+rVV10): 3.82 eV, direct, at L."]}, "run_times": {"this_calculation": ["r²SCAN+rVV10 single point (2 atoms, 6×6×6 k-mesh, spin-polarised): 5 s on 4 vCPUs (Intel Xeon).", "r²SCAN+rVV10 relaxation, 2 runs (2 atoms): 3 s (6×6×6 k-mesh, 4 steps) and 3 s (1,024 k-points, 2 steps) on 4 vCPUs (AMD EPYC).", "r²SCAN+rVV10 single point with band energies, 3 runs (2 atoms, 6×6×6 k-mesh): from 2 s (bands at 13 k-points) to 3 s (bands at 22 k-points) on 4 vCPUs (AMD EPYC), summing to 8 s.", "Together these used 76 vCPU-seconds."]}}